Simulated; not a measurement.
{"formula": "SrNiZn11", "space_group": "C2/m", "property": "Bader charges", "method": {"name": "r²SCAN, with Bader's analysis of the density", "program": "our DFT code", "known_error": "In our tests on over 100 crystals, our DFT code's and VASP's mean charges of an element differed by 0.01 e in the median, and by about 0.3 e at most, in perchlorates, where our DFT code's match a calculation with all the electrons."}, "notes": ["Sites are numbered by element in the order of the structure's list, and are given only where an element's atoms differ by 0.05 e or more.", "A Bader charge is not an oxidation state: in a salt it's usually smaller, and in an alloy it also counts how the atoms share the space.", "Our own script averages the atoms' charges, and gives any maximum of the density on a bond between two like atoms of a non-metal or metalloid to those atoms.", "Electrons between the atoms, as in an electride, count as an atom's unless the density has a maximum there."], "structure": {"cell": {"a": 4.999, "b": 12.623, "c": 6.81, "beta": 111.09}, "sites": [["Sr", "2a", 0, 0, 0], ["Ni", "2d", 0, 0.5, 0.5], ["Zn", "2c", 0, 0, 0.5], ["Zn", "4e", 0.25, 0.25, 0], ["Zn", "8j", 0.1089, 0.3876, 0.2337], ["Zn", "8j", 0.1937, 0.1739, 0.3612]], "relaxed_in": "r²SCAN", "starting_structure": "a calculated one from the Alexandria database"}, "values": {"mean_charges_e": {"Sr": 1.29, "Ni": -0.42, "Zn": -0.08}, "charges_of_unlike_sites_e": {"Zn1": -0.05, "Zn2": -0.16, "Zn3": -0.11, "Zn4": -0.01}, "mean_basin_volumes_Å3": {"Sr": 17.5, "Ni": 14.2, "Zn": 15.3}}, "ground_state": {"method": "r²SCAN", "program": "our DFT code", "energy_above_hull_meV_per_atom": 67, "magnetic_order": "none"}, "run_times": {"this_property": ["Our DFT code, r²SCAN single point with Bader charges (13 atoms, 450 k-points): 33 s on 16 vCPUs (Intel Xeon)."]}}